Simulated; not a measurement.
{"formula": "Rh2Pt8Ag", "space_group": "C2/m", "property": "orbital make-up of the electronic states", "method": {"name": "r²SCAN, with Löwdin's projections of the states", "program": "our DFT code", "known_error": "In our tests on 61 crystals, our DFT code and VASP agreed within 0.05 eV on a centre and 1 point on a share nine times in ten, but another choice of orbitals often changes a share by 10 to 60% of itself, and typically moves a centre by 0.1 eV, or by 0.3 for an early metal's d and 0.7 for a metal's p."}, "notes": ["Our DFT code projects the states on free atoms' orbitals, made orthogonal by Löwdin's method, and our own script averages over energy, so counts and shares are approximate.", "A shell's centre is the mean energy of the middle 80% of its filled states, over all its element's atoms, and its marks are the means around their 10% and 90% points. Its count includes its share of the bonds, so a formally empty shell has one too.", "Energies are from the Fermi level, and states are counted down to −12 eV. A shell may have gaps between its marks, so its centre is a mean and needn't be a level. Weight in a distant band can pull a mark far out, and the centre too.", "Densities of states are of both spins, and are converged to about 5%, except beside narrow peaks and in dips. Those at the Fermi level are averaged over about 0.1 eV, so beside a steep edge they take in its tail.", "The rest of the states lies in shells that aren't named, such as most elements' outer s, or in no orbital, as between the atoms. Most metals' empty p shells aren't projected on, so their neighbours' counts and shares take in part of that weight.", "These states are calculated without spin–orbit coupling, which would split Pt 5d.", "The remaining notes are on the crystal's structure and ground state.", "The magnetic orders were compared without spin–orbit coupling, which is strong on Rh, and can change which is lowest.", "r²SCAN can give a metal moments that are too large, or that the real one lacks, and can choose the wrong order."], "values": {"filled_shells": {"Rh 4d": {"electrons_per_atom": 8.1, "centre_eV": -2.8, "lower_mark_eV": -5.7, "upper_mark_eV": -0.4}, "Pt 5d": {"electrons_per_atom": 8.9, "centre_eV": -3.35, "lower_mark_eV": -6.0, "upper_mark_eV": -0.7}, "Ag 4d": {"electrons_per_atom": 9.8, "centre_eV": -4.51, "lower_mark_eV": -6.3, "upper_mark_eV": -2.0}}, "states_at_the_fermi_level_per_eV_per_atom": 1.26, "mean_states_per_eV_per_atom_in_ranges_from_the_fermi_level": {"−1.5 to 0 eV": 1.28, "−0.3 to 0 eV": 1.39, "0 to 0.3 eV": 1.07, "0 to 1.5 eV": 0.61}, "shares_at_the_fermi_level_percent": {"Pt 5d": 68, "Rh 4d": 26, "Ag 4d": 1, "the rest": 5}, "states_at_the_fermi_level_per_eV_per_atom_of_its_element": {"Rh 4d": 1.79, "Pt 5d": 1.17, "Ag 4d": 0.19}}, "structure": {"cell": {"a": 14.231, "b": 3.909, "c": 6.228, "beta": 105.14}, "sites": [["Rh", "4i", 0.2731, 0, 0.3659], ["Pt", "4i", 0.0939, 0, 0.4572], ["Pt", "4i", 0.1838, 0, 0.9149], ["Pt", "4i", 0.3609, 0, 0.8091], ["Pt", "4i", 0.4517, 0, 0.276], ["Ag", "2a", 0, 0, 0]], "relaxed_in": "r²SCAN", "starting_structure": "a calculated one from the Alexandria database"}, "ground_state": {"method": "r²SCAN", "program": "our DFT code", "energy_above_hull_meV_per_atom": 33, "magnetic_order": "ferromagnetic"}, "notes_on_the_results": {"notes": ["Within 1.5 eV of the Fermi level the density of states, per eV and atom and averaged over about 0.1 eV, is highest (1.41) at −0.15 eV. Within 1.5 eV of the Fermi level it is lowest (0.25) at +1.40 eV."]}, "run_times": {"this_property": ["Our DFT code, r²SCAN single point with density of states (11 atoms, 600 k-points, 3,564-point k-mesh for the density of states, spin-polarised): 8.4 min on 16 vCPUs (Intel Xeon)."]}}